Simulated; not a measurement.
{"formula": "Ba2Cd(HPO4)2(H2PO4)2", "space_group": "P2_1/c", "property": "spin–orbit splittings at the band edges", "method": {"name": "r²SCAN with spin–orbit coupling", "program": "dft", "known_error": "In our tests on 11 semiconductors with no atom heavier than tellurium, r²SCAN's split-off energies were typically 5% under the measured ones (in Carrier and Wei, arXiv:cond-mat/0403409), while its gaps are usually too narrow, and its spin splittings have had only one test against measurement (Sakano et al., arXiv:1205.3005)."}, "notes": ["The bands, and so the gap, were made self-consistent with spin–orbit coupling, with no atom moved.", "The crystal has an inversion, which with time reversal keeps every level twofold, so no band's spins are split.", "The remaining notes are on the crystal's structure and ground state.", "The gap in r²SCAN is typically 20 to 30% too narrow, by our tests."], "values": {"r²SCAN_gap_without_the_coupling_eV": 5.42, "r²SCAN_gap_with_the_coupling_eV": 5.42, "valence_top_at": "Γ", "conduction_bottom_at": "Γ", "valence_spin_splitting_meV": 0, "valence_spin_splitting_coefficient_α_eV_Å": 0, "conduction_spin_splitting_meV": 0, "conduction_spin_splitting_coefficient_α_eV_Å": 0}, "structure": {"cell": {"a": 5.448, "b": 10.17, "c": 12.327, "beta": 100.22}, "sites": [["Ba", "4e", 0.1375, 0.154, 0.3227], ["Cd", "2a", 0, 0, 0], ["H", "4e", 0.2965, 0.5355, 0.066], ["H", "4e", 0.3807, 0.6748, 0.7563], ["H", "4e", 0.4321, 0.1814, 0.0608], ["P", "4e", 0.2372, 0.6971, 0.9472], ["P", "4e", 0.4148, 0.0093, 0.8013], ["O", "4e", 0.0737, 0.7247, 0.5106], ["O", "4e", 0.1614, 0.6967, 0.8233], ["O", "4e", 0.1758, 0.011, 0.8483], ["O", "4e", 0.2405, 0.5482, 0.9835], ["O", "4e", 0.3617, 0.0563, 0.1245], ["O", "4e", 0.3764, 0.5583, 0.1887], ["O", "4e", 0.4784, 0.1596, 0.785], ["O", "4e", 0.4798, 0.239, 0.5196]], "relaxed_in": "r²SCAN", "starting_structure": "a measured one from the Crystallography Open Database"}, "ground_state": {"method": "r²SCAN", "program": "dft", "energy_above_hull_meV_per_atom": 0, "magnetic_order": "none"}, "notes_on_the_results": {"notes": ["Without the coupling, neither edge is a threefold level that lies clear of the other bands, so no split-off energy is given."]}, "run_times": {"this_property": ["r²SCAN+SOC single point with band energies (58 atoms, 16 k-points, with a search for the band edges over many further k-points): 50 s on 16 vCPUs (AMD EPYC)."]}}